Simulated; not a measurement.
{"formula": "AlO(OH)", "space_group": "Pnma", "property": "the elastic constants, and the bulk, shear and Young's moduli, in a hybrid", "method": {"name": "small strains in a hybrid, starting from the crystal as relaxed in r²SCANh", "program": "dft", "run_in": "r²SCANh", "as_run": ["The DFT code strained the relaxed crystal in r²SCANh. Its stresses are corrected for a coarse k-mesh by runs of r²SCAN."], "in_general": "The crystal is strained slightly along each independent direction, in the hybrid that relaxed it and its own magnetic order. Each cell's atoms are relaxed on a coarse k-mesh, and r²SCAN's change of stress on a fine one corrects for that, except in a magnetic or correlated insulator, or where a strain nearly closes r²SCAN's gap. The moduli are Hill's means at 0 K. The DFT code relaxes the crystal and each strained cell's atoms, and gives the stresses. Our own scripts combine them and fit the constants."}, "notes": ["The DFT code strained the relaxed crystal in r²SCANh. Its stresses are corrected for a coarse k-mesh by runs of r²SCAN."], "structure": {"cell": {"a": 9.388, "b": 2.836, "c": 4.393}, "sites": [["Al", "4c", 0.1446, 0.25, 0.0461], ["O", "4c", 0.3012, 0.25, 0.789], ["O", "4c", 0.4463, 0.25, 0.3036], ["H", "4c", 0.4123, 0.25, 0.0906]], "relaxed_in": "r²SCANh", "starting_structure": "a measured one from the Crystallography Open Database"}, "values": {"bulk_modulus_in_GPa": 158, "shear_modulus_in_GPa": 124, "Young's_modulus_in_GPa": 294}, "notes_on_the_results": {"notes": ["Elastic constants in GPa (atoms relaxed under strains of about 1%, x along a and y in the plane of a and b): C₁₁ = 351, C₁₂ = 97.3, C₁₃ = 72.3, C₂₂ = 410, C₂₃ = 46.7, C₃₃ = 259, C₄₄ = 102, C₅₅ = 123, C₆₆ = 134.", "A polycrystal, by Hill's mean: bulk modulus 158 GPa, shear modulus 124 GPa, Young's modulus 294 GPa, Poisson's ratio 0.19.", "Held at r²SCANh's lattice and not its own, and with its atoms relaxed, r²SCAN gives a bulk modulus of 160 GPa and a shear modulus of 124 GPa."]}, "run_times": {"this_calculation": ["r²SCAN relaxation in a fixed cell for the elastic constants, 7 runs (16 atoms, 160 k-points): from 6 s to 14 s (both of those: 6 steps) on 16 vCPUs, summing to 61 s.", "r²SCANh relaxation in a fixed cell for the elastic constants, 6 runs (16 atoms, 24 k-points): from 6 s to 10 s (both of those: 4 steps) on 16 vCPUs (AMD EPYC), summing to 44 s.", "r²SCAN single point for the elastic constants, 12 runs (16 atoms): from 3 s (24 k-points) to 6 s (160 k-points) on 4 vCPUs (AMD EPYC), summing to 57 s.", "Together these used 32 vCPU-minutes."]}}